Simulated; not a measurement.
{"formula": "NaLiSb2S4", "space_group": "C2", "property": "electric field gradients and quadrupole couplings", "method": {"name": "r²SCAN", "program": "dft", "known_error": "In our tests on 74 crystals, 83 quadrupole couplings of various elements lay typically 10% from the measured ones, and within 25% four times in five, though small ones can be far off."}, "notes": ["The gradients are for atoms at rest. Vzz is the tensor's principal value of largest size. A coupling is the size of eQVzz/h, for the isotope's tabulated quadrupole moment Q (Stone, IAEA, INDC(NDS)-0833, 2021). A site's number counts its element's sites in the structure's order.", "Spin–orbit coupling is left out, which can move the gradients at and beside Sb. In our tests it moved some heavy elements' by next to nothing, and Bi's in Bi₂Se₃ by over half."], "caution": "Some of these results are doubtful; see the notes after them.", "structure": {"cell": {"a": 8.068, "b": 8.262, "c": 6.812, "beta": 125.37}, "sites": [["Na", "2a", 0, 0, 0], ["Li", "2b", 0, 0.242, 0.5], ["Sb", "2a", 0, 0.5354, 0], ["Sb", "2b", 0, 0.7415, 0.5], ["S", "4c", 0.2293, 0.5503, 0.4936], ["S", "4c", 0.2323, 0.7294, 0.0031]], "relaxed_in": "r²SCAN", "starting_structure": "a calculated one from the Open Quantum Materials Database"}, "values": {"sites": {"Na": {"Vzz_1e21_V_per_m2": 0.21, "asymmetry": 0.16, "isotope": "23Na", "quadrupole_coupling_size_MHz": 0.529, "highest_NQR_line_MHz": 0.266}, "Li": {"Vzz_1e21_V_per_m2": 0.047, "asymmetry": 0.87, "isotope": "7Li", "quadrupole_coupling_size_MHz": 0.046, "highest_NQR_line_MHz": 0.026}, "Sb1": {"Vzz_1e21_V_per_m2": -23.2, "asymmetry": 0.79, "Vzz_axis": "along b", "isotope": "121Sb", "quadrupole_coupling_size_MHz": 305, "highest_NQR_line_MHz": 83.6}, "Sb2": {"Vzz_1e21_V_per_m2": -23.3, "asymmetry": 0.88, "Vzz_axis": "along b", "isotope": "121Sb", "quadrupole_coupling_size_MHz": 306, "highest_NQR_line_MHz": 82.6}, "S1": {"Vzz_1e21_V_per_m2": 10.9, "asymmetry": 0.77, "isotope": "33S", "quadrupole_coupling_size_MHz": 18.3, "highest_NQR_line_MHz": 10.0}, "S2": {"Vzz_1e21_V_per_m2": -11.0, "asymmetry": 0.98, "isotope": "33S", "quadrupole_coupling_size_MHz": 18.5, "highest_NQR_line_MHz": 10.6}}}, "ground_state": {"method": "r²SCAN", "program": "dft", "energy_above_hull_meV_per_atom": 14, "magnetic_order": "none"}, "notes_on_the_results": {"notes": ["By Löwdin's projections, Sb1's p orbital along the axis of Vzz holds 0.94 electrons, and the two across it 0.74 each on average; Sb2's p orbital along the axis of Vzz holds 0.94 electrons, and the two across it 0.74 each on average. These counts move charge from anions to cations, so they compare only between sites with like neighbours, and to about 0.03 electron. In our tests such counts followed large changes of a gradient, but not always those of about 10%.", "Where the asymmetry is near 1, Vzz's sign and axis say little.", "The remaining notes are on the crystal's structure and ground state.", "Without spin–orbit coupling, a narrow gap in r²SCAN of a compound of Sb, Te, Hg or Tl can be too wide as well as too narrow."]}, "run_times": {"this_property": ["r²SCAN single point with electric field gradients (8 atoms, 200 k-points): 24 s on 4 vCPUs (Intel Xeon).", "r²SCAN single point (8 atoms, 200 k-points): 31 s on 4 vCPUs (Intel Xeon).", "Together these used 3.7 vCPU-minutes."]}}